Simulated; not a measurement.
{"defect": "a vacancy of As", "place": "9.7 Å into the In₀.₅Ga₀.₅As from interface 1, the upper As-terminated (001) face of In₀.₅Ga₀.₅As under Al₂O₃", "stack": "Al₂O₃ on As-terminated In₀.₅Ga₀.₅As(001)", "series": ["the As vacancy in a stack of Al₂O₃ on As-terminated In₀.₅Ga₀.₅As(001), by its depth at interface 1, the upper As-terminated (001) face of In₀.₅Ga₀.₅As under Al₂O₃"], "model": "The clean cell has 247 atoms and is 11.8 × 11.7 Å in the plane. It repeats 20 Å of In₀.₅Ga₀.₅As and 12 Å of amorphous Al₂O₃, with no vacuum. The cell is a periodic stack of 20 Å of In₀.₅Ga₀.₅As(001), at its own r²SCAN lattice in the plane, and 12 Å of amorphous Al₂O₃, of about 3.2 g/cm³. The alloy is ordered, with In and Ga in alternate planes that are normal to the interface. The channel's two faces have 13 As–Al and 4 As–H bonds, and 4 As–As between their own atoms. The film has just enough oxygen to close every shell. The learned potentials NEP89 and PET-MAD melted the film and cooled it over about 110 ps, with restraints that kept the faces' chosen bonds, the layers and a small dipole, and kept it from crystallising. It was chosen from several such quenches for a clean gap and a weak field in the channel, in r²SCAN. r²SCAN made and undid 12 defects in it, to let it settle, and relaxed its atoms and its period. A real interface has many local structures, and this is only one model. Its faces' As was allowed to bond to the film's metal but not to O, which sets a large dipole. Seven As atoms there are threefold. In HSE06 the film's bands, and probably its defects' levels with them, lie 1.7 eV lower against the channel than on a cation-terminated (001) face, and the barrier for electrons is 1.1 eV in place of 2.8. Measured barriers are nearer the latter.", "method": "Plane-wave PAW DFT in our DFT code, with waves that fade out about a cutoff of 510 eV and end at 561, the one k-point (¼, ¼, ¼) and 0.01 eV of Gaussian smearing. The meta-GGA r²SCAN and the screened hybrid HSE06 each relaxed all the atoms, at a fixed lattice. The learned potential PET-MAD, which knows no charge, relaxed 70 starts near this site and proposed 24 forms. Rough neutral single points, and then the relaxed states' orbitals, suggested which charges could be stable with the Fermi level between about -0.2 and 1.1 eV on HSE06's scale below. No charge past ±4 was tried, nor past ±2 in a cell that differs from the clean one only by an O atom or an added H. r²SCAN relaxed the likeliest forms, and some that were built by rule, with the charge +3, +2, +1, 0, −1, −2, −3 or −4. In each charge that it held, it also relaxed any new form among the lowest two that another learned potential found from those forms and 32 or more distortions. That search had two rounds, whose starts and forms are counted together, repeats included. The second had more and other distortions, and handed up to twice as many forms to r²SCAN. HSE06 relaxed the lowest of them and further starts, with the charge +3, +2, +1, 0, −1, −2 or −3. Each charge's lowest state was then solved again, in every functional, with a free spin and a search for lower electronic states. A charge counts only if it stays at the defect. Its periodic images are removed by this study's own solution of Komsa and Pasquarello's model, with a Gaussian charge and a fitted dipole between layers of calculated permittivity, lined up at the far atoms. As a check, HSE06 relaxed each state again in a cell of twice the area, without that search. A layer's band edges are calculated apart, in the same functional on a k-mesh, and lined up by the potential at its inner atoms. They are the bulk material's, and lack a thin layer's confinement, though a monolayer's are those of the lone sheet. A crystal's have r²SCAN's shift from spin–orbit coupling, which nothing else has, and a glass's lie in the tails of its bands. No energy has vibrations or temperature.", "known_errors": "Against 10 measured levels of dangling bonds at Si and SiC under SiO₂, HSE06 was 0.58 eV off on average (28% of the gap). That failed our check, as it did no better between like cases than predicting no change. On Si its +1/0 levels were on average 0.31 eV too low (28%), and its 0/−1 levels 0.13 eV too high (12%). On SiC those of a C adatom over a second-layer C, which may not be the measured centre, were 2.01 eV too high (62%). Against 46 measured levels of main-group defects in bulk crystals, placed in the middle of such stacks' channels, HSE06 gave a value for 43, and was 0.13 eV off on average (7% of the gap). That missed our marks, but beat predicting no change between like cases. Against 24 measured levels of transition metals placed likewise, HSE06 was 0.18 eV off on average (13% of the gap). That passed our check. Against 9 measured levels in insulators, which are less surely assigned, HSE06 gave a value for 7, and was 0.54 eV off on average (8% of the insulator's calculated gap), mostly too low. That missed our marks, but beat predicting no change between like cases. Against 36 measured valence offsets at insulators, HSE06 was 0.73 eV off on average (36% of their size), mostly too low. That missed our marks, but beat predicting no change between like cases. HSE06's isotropic hyperfine couplings were a median of 22% from 9 measured ones. That missed our marks, but beat predicting no change between like cases. This stack's HSE06 barrier for holes from In₀.₅Ga₀.₅As into amorphous Al₂O₃, as a mean over its interfaces, is 1.17 eV (44%) over one laboratory's measurement. This stack's HSE06 barrier for electrons from the valence edge of In₀.₅Ga₀.₅As into amorphous Al₂O₃, as a mean over its interfaces, is 1.76 eV (52%) under the median of 2 laboratories' measurements. A 4×4 k-mesh moved r²SCAN's formation energies of seven defects by up to 0.03 eV (about 1%) in a stack on Si that is 12 Å wide, and a Si vacancy's by 0.18 eV (about 5%) in one of 11 Å. The search for forms had one round unless the method says two, and it can miss a lower one, above all in a glass. After one round, a harder search put some charge over 0.1 eV lower in r²SCAN in 18 of 70 random defects, by 0.55 eV on average (19% of those formation energies) and up to 1.3. After two, a third round did so in 8 of 50 others, by 0.47 eV on average (23% of those formation energies) and up to 1.0. A state with fewer than two unpaired electrons had our DFT code's light search for lower electronic states, and its standard one lowered none of 180 such states. In 139 defects, VASP's r²SCAN levels on the same structures differed by 0.02 eV on average (0.8% of the first layer's HSE06 gap).", "notes": ["In HSE06's charge −3 a neighbouring In has moved into the vacant site and left its own, which makes another defect. So a level between such a charge and another joins two different defects.", "A cell of twice the area moves HSE06's energy of charge −1 by +0.28 eV and −3 by +0.29 eV, so the values aren't converged to better than that.", "At a level outside the gap of In₀.₅Ga₀.₅As, one of the two charges would in time give its carrier to those bands. It stays at the defect here, since this thin cell's gap is wider or its own atoms hold it."], "conventions": "Edges, levels and orbitals count from each functional's own valence edge of In₀.₅Ga₀.₅As, where that layer comes nearest to the defect. A formation energy has the Fermi level there, and exchanges atoms with grey As. A solid element has its r²SCAN structure, with rVV10 for As, a dense k-mesh, and no spin unless it's Cr, Mn, Fe, Co or Ni. Atoms keep their numbers in the clean stack. The near atoms' places count from the defect's centre, with z across the layers. Each is at its periodic image nearest that, so a bond may cross the cell's edge. An IAO charge is an atom's charge in our DFT code's intrinsic atomic orbitals. A distortion includes any shift of whole layers against each other, which so small a cell can exaggerate.", "the_site_in_the_clean_stack_in_HSE06": {"atoms": [{"atom": "As51", "bonds_angstrom": ["Ga 2.481", "Ga 2.493", "In 2.621", "In 2.622"], "bond_angles_degrees": [105.2, 108.6, 108.9, 109.3, 110.9, 113.6], "iao_charge": -0.17}], "distances_between_its_neighbours_angstrom": [4.15, 4.15, 4.16, 4.16, 4.16, 4.21]}, "band_edges_eV": {"HSE06": {"In₀.₅Ga₀.₅As": {"valence": 0.0, "conduction": 0.52}, "amorphous Al₂O₃": {"valence": -4.06, "conduction": 1.38}}, "HISS": {"In₀.₅Ga₀.₅As": {"valence": 0.0, "conduction": 0.84}, "amorphous Al₂O₃": {"valence": -4.65, "conduction": 1.85}}, "TASK": {"In₀.₅Ga₀.₅As": {"valence": 0.0, "conduction": 0.83}, "amorphous Al₂O₃": {"valence": -3.76, "conduction": 2.36}}, "r²SCAN": {"In₀.₅Ga₀.₅As": {"valence": 0.0, "conduction": 0.19}, "amorphous Al₂O₃": {"valence": -3.41, "conduction": 0.96}}, "G₀W₀ from HSE06, in the bulk crystal, on HSE06's scale, with no like correction to the defect's levels": {"known_error": "G₀W₀'s edges aren't shown to be better than the hybrids'. It has no vertex terms or vibrations, its gap of Si is 1.41 eV, or 26% over the 1.12 measured at room temperature, and a start from r²SCAN made seven crystals' gaps 6 to 15% narrower.", "In₀.₅Ga₀.₅As": {"valence": -0.53, "conduction": 0.14}}}, "lowest held charges as the Fermi level rises through the gap of In₀.₅Ga₀.₅As": {"HSE06": ["+1"], "HISS": ["+1"], "TASK": ["+1", "0", "−1"], "r²SCAN": ["+1"]}, "charge_transition_levels": [{"charges": "+3/+2", "eV": {"HSE06": 0.02, "HISS": 0.15, "TASK": -0.41}, "against In₀.₅Ga₀.₅As": {"in the gap": ["HSE06", "HISS"], "under the valence edge": ["TASK"]}, "in_HSE06": {"both_charges_can_be_the_lowest": false, "mass_weighted_distortion_angstrom_root_u": 10.3, "from the edges of In₀.₅Ga₀.₅As, eV": {"over_valence": 0.02, "under_conduction": 0.5}, "from the edges of amorphous Al₂O₃, eV": {"over_valence": 4.08, "under_conduction": 1.36}, "at the fixed atoms of charge +3": {"vertical_level_eV": 0.54, "relaxation_energy_eV": 0.52}, "at the fixed atoms of charge +2": {"vertical_level_eV": -0.63, "relaxation_energy_eV": 0.65}, "eV in a cell of twice the area": 0.03}}, {"charges": "+3/+1", "eV": {"HSE06": -0.28, "HISS": -0.14, "TASK": -0.65, "r²SCAN": -0.52}, "against In₀.₅Ga₀.₅As": {"under the valence edge": ["HSE06", "HISS", "TASK", "r²SCAN"]}, "in_HSE06": {"both_charges_can_be_the_lowest": true, "mass_weighted_distortion_angstrom_root_u": 18.1, "note": "The two charges differ in their bonds, so the distortion and any relaxation energy include that rebonding, which may have a barrier.", "from the edges of In₀.₅Ga₀.₅As, eV": {"over_valence": -0.28, "under_conduction": 0.8}, "from the edges of amorphous Al₂O₃, eV": {"over_valence": 3.78, "under_conduction": 1.66}, "eV in a cell of twice the area": -0.27}}, {"charges": "+2/+1", "eV": {"HSE06": -0.58, "HISS": -0.42, "TASK": -0.89}, "against In₀.₅Ga₀.₅As": {"under the valence edge": ["HSE06", "HISS", "TASK"]}, "in_HSE06": {"both_charges_can_be_the_lowest": false, "mass_weighted_distortion_angstrom_root_u": 7.9, "note": "The two charges differ in their bonds, so the distortion and any relaxation energy include that rebonding, which may have a barrier.", "from the edges of In₀.₅Ga₀.₅As, eV": {"over_valence": -0.58, "under_conduction": 1.1}, "from the edges of amorphous Al₂O₃, eV": {"over_valence": 3.48, "under_conduction": 1.96}, "at the fixed atoms of charge +2": {"vertical_level_eV": 0.11, "relaxation_energy_eV": 0.69}, "eV in a cell of twice the area": -0.56}}, {"charges": "+1/0", "eV": {"HSE06": 0.76, "HISS": 0.97, "TASK": 0.62, "r²SCAN": 0.48}, "against In₀.₅Ga₀.₅As": {"over the conduction edge": ["HSE06", "HISS", "r²SCAN"], "in the gap": ["TASK"]}, "in_HSE06": {"both_charges_can_be_the_lowest": false, "from the edges of In₀.₅Ga₀.₅As, eV": {"over_valence": 0.76, "under_conduction": -0.24}, "from the edges of amorphous Al₂O₃, eV": {"over_valence": 4.82, "under_conduction": 0.62}, "at the fixed atoms of charge 0": {"vertical_level_eV": 0.34, "relaxation_energy_eV": 0.42}, "eV in a cell of twice the area": 0.84}}, {"charges": "+1/−1", "eV": {"HSE06": 0.71, "HISS": 0.95, "TASK": 0.63, "r²SCAN": 0.45}, "against In₀.₅Ga₀.₅As": {"over the conduction edge": ["HSE06", "HISS", "r²SCAN"], "in the gap": ["TASK"]}, "in_HSE06": {"both_charges_can_be_the_lowest": true, "mass_weighted_distortion_angstrom_root_u": 11.9, "note": "The two charges differ in their bonds, so the distortion and any relaxation energy include that rebonding, which may have a barrier.", "from the edges of In₀.₅Ga₀.₅As, eV": {"over_valence": 0.71, "under_conduction": -0.19}, "from the edges of amorphous Al₂O₃, eV": {"over_valence": 4.77, "under_conduction": 0.67}, "eV in a cell of twice the area": 0.83}}, {"charges": "0/−1", "eV": {"HSE06": 0.66, "HISS": 0.92, "TASK": 0.64, "r²SCAN": 0.42}, "against In₀.₅Ga₀.₅As": {"over the conduction edge": ["HSE06", "HISS", "r²SCAN"], "in the gap": ["TASK"]}, "in_HSE06": {"both_charges_can_be_the_lowest": false, "note": "The two charges differ in their bonds, so the distortion and any relaxation energy include that rebonding, which may have a barrier.", "from the edges of In₀.₅Ga₀.₅As, eV": {"over_valence": 0.66, "under_conduction": -0.14}, "from the edges of amorphous Al₂O₃, eV": {"over_valence": 4.72, "under_conduction": 0.72}, "at the fixed atoms of charge 0": {"vertical_level_eV": 0.97, "relaxation_energy_eV": 0.31}, "at the fixed atoms of charge −1": {"vertical_level_eV": 0.4, "relaxation_energy_eV": 0.26}, "eV in a cell of twice the area": 0.81}}, {"charges": "−1/−2", "eV": {"HSE06": 1.14, "HISS": 1.41, "TASK": 1.07, "r²SCAN": 0.84}, "against In₀.₅Ga₀.₅As": {"over the conduction edge": ["HSE06", "HISS", "TASK", "r²SCAN"]}, "in_HSE06": {"both_charges_can_be_the_lowest": false, "note": "The two charges differ in their bonds, so the distortion and any relaxation energy include that rebonding, which may have a barrier.", "from the edges of In₀.₅Ga₀.₅As, eV": {"over_valence": 1.14, "under_conduction": -0.62}, "from the edges of amorphous Al₂O₃, eV": {"over_valence": 5.2, "under_conduction": 0.24}, "at the fixed atoms of charge −2": {"vertical_level_eV": 0.59, "relaxation_energy_eV": 0.55}, "eV in a cell of twice the area": 0.97}}, {"charges": "−1/−3", "eV": {"HSE06": 1.0, "HISS": 1.23, "TASK": 0.96, "r²SCAN": 0.73}, "against In₀.₅Ga₀.₅As": {"over the conduction edge": ["HSE06", "HISS", "TASK", "r²SCAN"]}, "in_HSE06": {"both_charges_can_be_the_lowest": true, "mass_weighted_distortion_angstrom_root_u": 13.1, "note": "The two charges differ in their bonds, so the distortion and any relaxation energy include that rebonding, which may have a barrier.", "from the edges of In₀.₅Ga₀.₅As, eV": {"over_valence": 1.0, "under_conduction": -0.48}, "from the edges of amorphous Al₂O₃, eV": {"over_valence": 5.06, "under_conduction": 0.38}, "eV in a cell of twice the area": 1.0}}, {"charges": "−2/−3", "eV": {"HSE06": 0.86, "HISS": 1.04, "TASK": 0.84, "r²SCAN": 0.62}, "against In₀.₅Ga₀.₅As": {"over the conduction edge": ["HSE06", "HISS", "TASK", "r²SCAN"]}, "in_HSE06": {"both_charges_can_be_the_lowest": false, "from the edges of In₀.₅Ga₀.₅As, eV": {"over_valence": 0.86, "under_conduction": -0.34}, "from the edges of amorphous Al₂O₃, eV": {"over_valence": 4.91, "under_conduction": 0.52}, "at the fixed atoms of charge −2": {"relaxation_energy_eV": 0.23}, "at the fixed atoms of charge −3": {"vertical_level_eV": 0.68, "relaxation_energy_eV": 0.18}, "eV in a cell of twice the area": 1.03}}], "U = E(q+1) + E(q−1) − 2E(q), in eV, by q": {"+2": {"HSE06": -0.6, "HISS": -0.57, "TASK": -0.48}, "+1": {"HSE06": 1.33, "HISS": 1.4, "TASK": 1.51}, "0": {"HSE06": -0.1, "HISS": -0.05, "TASK": 0.03, "r²SCAN": -0.06}, "−1": {"HSE06": 0.48, "HISS": 0.49, "TASK": 0.43, "r²SCAN": 0.42}, "−2": {"HSE06": -0.29, "HISS": -0.37, "TASK": -0.23, "r²SCAN": -0.22}}, "charge_states": [{"charge": "+3", "formation_energy_eV": {"HSE06": 2.67, "HISS": 2.6, "r²SCAN": 3.35}, "in_HSE06": {"net_spin_moment_mu_B": 0, "atoms": [{"atom": "Ga42", "bonds_angstrom": {"As33": 2.401, "As36": 2.405, "As50": 2.426}, "bond_angles_degrees": [115.8, 120.0, 120.6], "iao_charge": 0.24, "iao_charge_in_the_clean_stack": 0.1}, {"atom": "Ga60", "bonds_angstrom": {"As68": 2.409, "As52": 2.411, "As67": 2.411}, "bond_angles_degrees": [118.5, 119.2, 119.4], "iao_charge": 0.25, "iao_charge_in_the_clean_stack": 0.11}, {"atom": "In57", "bonds_angstrom": {"As72": 2.553, "As54": 2.568, "As65": 2.569}, "bond_angles_degrees": [116.0, 118.4, 119.8], "iao_charge": 0.38, "iao_charge_in_the_clean_stack": 0.24}, {"atom": "In43", "bonds_angstrom": {"As40": 2.575, "As35": 2.577, "As56": 2.578}, "bond_angles_degrees": [113.2, 120.4, 122.2], "iao_charge": 0.4, "iao_charge_in_the_clean_stack": 0.25}], "distances_across_the_defect_angstrom": {"In57–In43": 4.99, "Ga42–In43": 5.07, "Ga42–In57": 5.08, "Ga60–In43": 5.1, "Ga60–In57": 5.13, "Ga42–Ga60": 5.25}, "largest_move_of_a_host_atom_angstrom": {"within 5 Å": 0.63, "beyond": 0.21}, "localised_orbitals": [{"eV": 0.53, "spin": "both", "filling": 0.0, "share_on_the_near_atoms": 0.67, "largest_shares": {"In57": 0.16, "In43": 0.14, "Ga60": 0.12, "Ga42": 0.08}}, {"eV": 1.28, "spin": "both", "filling": 0.0, "share_on_the_near_atoms": 0.38, "largest_shares": {"Ga42": 0.17, "In45": 0.03}}, {"eV": 1.38, "spin": "both", "filling": 0.0, "share_on_the_near_atoms": 0.35, "largest_shares": {"Ga42": 0.08, "Ga60": 0.08, "In43": 0.05, "Ga94": 0.03}}], "included_correction_for_periodic_images_eV": 0.41, "near_atoms_angstrom": {"Ga60": [1.66, -1.89, 1.82], "Ga42": [1.66, 1.85, -1.86], "In57": [-1.93, 1.77, 1.73], "In43": [-1.91, -1.74, -1.81], "As52": [2.74, -2.94, -0.06], "As50": [2.75, 2.94, 0.01], "As68": [2.8, -0.07, 2.92], "As36": [2.73, 0.03, -3.0], "As35": [0.09, -2.9, -2.94], "As65": [0.01, 2.99, 2.89], "As67": [-0.09, -3.05, 2.99], "As33": [-0.03, 3.02, -3.11], "As72": [-3.22, -0.04, 2.99], "As56": [-3.25, -2.96, 0.02], "As40": [-3.25, 0.13, -2.97], "As54": [-3.23, 3.01, -0.1], "Ga74": [1.37, 1.43, 4.26]}}, "change of HSE06's formation energy in a cell of twice the area, eV": 0.03}, {"charge": "+2", "formation_energy_eV": {"HSE06": 2.69, "HISS": 2.74}, "in_HSE06": {"net_spin_moment_mu_B": 1, "atoms": [{"atom": "Ga42", "bonds_angstrom": {"As33": 2.404, "As36": 2.407, "As50": 2.426}, "bond_angles_degrees": [115.8, 119.5, 119.6], "iao_charge": 0.23, "iao_charge_in_the_clean_stack": 0.1}, {"atom": "Ga60", "bonds_angstrom": {"As52": 2.412, "As68": 2.414, "As67": 2.415}, "bond_angles_degrees": [117.5, 118.8, 119.1], "iao_charge": 0.22, "iao_charge_in_the_clean_stack": 0.11}, {"atom": "In57", "bonds_angstrom": {"As72": 2.598, "As54": 2.609, "As65": 2.645}, "bond_angles_degrees": [108.3, 109.6, 109.6], "iao_charge": 0.22, "iao_charge_in_the_clean_stack": 0.24}, {"atom": "In43", "bonds_angstrom": {"As56": 2.621, "As40": 2.624, "As35": 2.658}, "bond_angles_degrees": [107.2, 110.2, 111.8], "iao_charge": 0.23, "iao_charge_in_the_clean_stack": 0.25}], "distances_across_the_defect_angstrom": {"In57–In43": 3.87, "Ga60–In43": 4.6, "Ga42–In43": 4.61, "Ga42–In57": 4.63, "Ga60–In57": 4.67, "Ga42–Ga60": 5.17}, "largest_move_of_a_host_atom_angstrom": {"within 5 Å": 0.59, "beyond": 0.14}, "hirshfeld_spins": {"In43": 0.25, "In57": 0.23, "As72": 0.05, "As56": 0.04}, "hyperfine_couplings_MHz": [{"atom": "In43", "isotope": "In-115", "isotropic": 464.8, "principal_values": [390.4, 393.4, 610.7]}, {"atom": "In57", "isotope": "In-115", "isotropic": 375.2, "principal_values": [304.5, 307.7, 513.4]}, {"atom": "As56", "isotope": "As-75", "isotropic": 6.5, "principal_values": [-10.0, -8.6, 38.1]}, {"atom": "As72", "isotope": "As-75", "isotropic": 4.3, "principal_values": [-13.3, -11.4, 37.7]}], "localised_orbitals": [{"eV": -0.63, "spin": "up", "filling": 1.0, "share_on_the_near_atoms": 0.4, "largest_shares": {"In43": 0.1, "In57": 0.1, "As4": 0.08, "As1": 0.04}}, {"eV": 0.09, "spin": "down", "filling": 0.0, "share_on_the_near_atoms": 0.72, "largest_shares": {"In43": 0.2, "In57": 0.2, "Ga60": 0.06, "As56": 0.04}}, {"eV": 0.83, "spin": "up", "filling": 0.0, "share_on_the_near_atoms": 0.36, "largest_shares": {"In43": 0.08, "In57": 0.06, "Ga42": 0.05, "As5": 0.03}}, {"eV": 1.38, "spin": "up", "filling": 0.0, "share_on_the_near_atoms": 0.36, "largest_shares": {"Ga60": 0.11, "Ga42": 0.05, "In57": 0.03, "Ga76": 0.03}}], "included_correction_for_periodic_images_eV": 0.18, "near_atoms_angstrom": {"In43": [-1.66, -1.35, -1.39], "In57": [-1.7, 1.38, 1.35], "Ga60": [1.63, -1.86, 1.79], "Ga42": [1.64, 1.84, -1.83], "As35": [0.04, -2.8, -2.83], "As65": [-0.04, 2.88, 2.78], "As52": [2.75, -2.95, -0.05], "As68": [2.8, -0.08, 2.91], "As50": [2.77, 2.95, 0.01], "As36": [2.74, 0.04, -2.98], "As67": [-0.09, -3.06, 2.99], "As33": [-0.03, 3.02, -3.08], "As40": [-3.22, 0.12, -2.91], "As72": [-3.19, -0.03, 2.94], "As56": [-3.22, -2.92, 0.02], "As54": [-3.2, 2.96, -0.08], "Ga74": [1.36, 1.43, 4.21]}}, "change of HSE06's formation energy in a cell of twice the area, eV": 0.03}, {"charge": "+1", "formation_energy_eV": {"HSE06": 2.12, "HISS": 2.32, "r²SCAN": 2.31}, "in_HSE06": {"net_spin_moment_mu_B": 0, "atoms": [{"atom": "Ga42", "bonds_angstrom": {"As33": 2.407, "As36": 2.409, "As50": 2.426}, "bond_angles_degrees": [116.1, 119.0, 119.5], "iao_charge": 0.23, "iao_charge_in_the_clean_stack": 0.1}, {"atom": "Ga60", "bonds_angstrom": {"As52": 2.411, "As68": 2.416, "As67": 2.418}, "bond_angles_degrees": [116.8, 119.0, 119.2], "iao_charge": 0.21, "iao_charge_in_the_clean_stack": 0.11}, {"atom": "In57", "bonds_angstrom": {"As72": 2.658, "As54": 2.675, "As65": 2.735, "In43": 3.041}, "bond_angles_degrees": [98.1, 99.0, 100.4, 101.5, 102.0, 148.0], "iao_charge": 0.12, "iao_charge_in_the_clean_stack": 0.24}, {"atom": "In43", "bonds_angstrom": {"As56": 2.679, "As40": 2.693, "As35": 2.752, "In57": 3.041}, "bond_angles_degrees": [98.6, 98.7, 99.9, 100.7, 101.9, 148.2], "iao_charge": 0.13, "iao_charge_in_the_clean_stack": 0.25}], "distances_across_the_defect_angstrom": {"In57–In43": 3.04, "Ga60–In43": 4.3, "Ga42–In43": 4.32, "Ga42–In57": 4.33, "Ga60–In57": 4.37, "Ga42–Ga60": 5.16}, "new_bonds_angstrom": {"In43–In57": 3.04}, "largest_move_of_a_host_atom_angstrom": {"within 5 Å": 0.58, "beyond": 0.22}, "localised_orbitals": [{"eV": 1.52, "spin": "both", "filling": 0.0, "share_on_the_near_atoms": 0.43, "largest_shares": {"Ga60": 0.16, "Ga42": 0.05, "Ga76": 0.04, "In43": 0.03}}], "included_correction_for_periodic_images_eV": 0.05, "near_atoms_angstrom": {"In43": [-1.48, -1.06, -1.09], "In57": [-1.52, 1.09, 1.05], "Ga60": [1.61, -1.87, 1.78], "Ga42": [1.63, 1.84, -1.81], "As35": [-0.01, -2.71, -2.73], "As65": [-0.1, 2.77, 2.67], "As68": [2.8, -0.09, 2.9], "As52": [2.76, -2.95, -0.05], "As36": [2.74, 0.05, -2.97], "As50": [2.79, 2.96, 0.0], "As72": [-3.13, 0.02, 2.88], "As56": [-3.16, -2.86, -0.03], "As40": [-3.18, 0.09, -2.84], "As67": [-0.1, -3.07, 2.98], "As54": [-3.16, 2.91, -0.03], "As33": [-0.04, 3.03, -3.07], "Ga74": [1.33, 1.43, 4.17]}}, "change of HSE06's formation energy in a cell of twice the area, eV": 0.04}, {"charge": "0", "formation_energy_eV": {"HSE06": 2.87, "HISS": 3.3, "r²SCAN": 2.8}, "in_HSE06": {"net_spin_moment_mu_B": 1, "atoms": [{"atom": "Ga42", "bonds_angstrom": {"As33": 2.484, "As50": 2.501, "As36": 2.514}, "bond_angles_degrees": [104.3, 107.5, 110.1], "iao_charge": 0.01, "iao_charge_in_the_clean_stack": 0.1}, {"atom": "Ga60", "bonds_angstrom": {"As52": 2.409, "As68": 2.42, "As67": 2.422}, "bond_angles_degrees": [117.2, 118.9, 119.1], "iao_charge": 0.22, "iao_charge_in_the_clean_stack": 0.11}, {"atom": "In57", "bonds_angstrom": {"As54": 2.688, "As72": 2.719, "As65": 2.754, "In43": 3.019}, "bond_angles_degrees": [95.3, 96.6, 97.5, 100.1, 102.6, 153.0], "iao_charge": 0.12, "iao_charge_in_the_clean_stack": 0.24}, {"atom": "In43", "bonds_angstrom": {"As56": 2.673, "As40": 2.693, "As35": 2.737, "In57": 3.019}, "bond_angles_degrees": [97.8, 99.6, 101.0, 102.9, 103.1, 145.0], "iao_charge": 0.14, "iao_charge_in_the_clean_stack": 0.25}], "distances_across_the_defect_angstrom": {"In57–In43": 3.02, "Ga42–In57": 3.56, "Ga42–In43": 3.82, "Ga60–In57": 4.33, "Ga60–In43": 4.34, "Ga42–Ga60": 4.71}, "new_bonds_angstrom": {"In43–In57": 3.02}, "largest_move_of_a_host_atom_angstrom": {"within 5 Å": 0.68, "beyond": 0.22}, "hirshfeld_spins": {"Ga42": 0.32, "In43": 0.08, "As33": 0.06, "As50": 0.06}, "hyperfine_couplings_MHz": [{"atom": "Ga42", "isotope": "Ga-69", "isotropic": 1851.1, "principal_values": [1788.6, 1791.2, 1973.5]}, {"atom": "In43", "isotope": "In-115", "isotropic": 984.0, "principal_values": [962.7, 972.6, 1016.5]}, {"atom": "As50", "isotope": "As-75", "isotropic": 206.1, "principal_values": [189.6, 195.4, 233.1]}, {"atom": "In57", "isotope": "In-115", "isotropic": -179.1, "principal_values": [-195.8, -185.4, -156.1]}], "localised_orbitals": [{"eV": 0.36, "spin": "up", "filling": 1.0, "share_on_the_near_atoms": 0.62, "largest_shares": {"Ga42": 0.26, "In43": 0.08, "As50": 0.06, "As33": 0.05}}, {"eV": 1.01, "spin": "down", "filling": 0.0, "share_on_the_near_atoms": 0.43, "largest_shares": {"Ga42": 0.16, "In43": 0.06, "In57": 0.04, "As50": 0.04}}, {"eV": 1.61, "spin": "down", "filling": 0.0, "share_on_the_near_atoms": 0.34, "largest_shares": {"Ga60": 0.15, "Ga76": 0.03, "As68": 0.03, "Ga94": 0.03}}, {"eV": 1.66, "spin": "up", "filling": 0.0, "share_on_the_near_atoms": 0.37, "largest_shares": {"Ga60": 0.09, "In57": 0.07, "In43": 0.04, "As54": 0.03}}], "included_correction_for_periodic_images_eV": 0.0, "near_atoms_angstrom": {"In57": [-1.41, 1.1, 0.93], "In43": [-1.5, -1.11, -1.13], "Ga42": [1.22, 1.55, -1.43], "Ga60": [1.63, -1.87, 1.77], "As65": [-0.08, 2.78, 2.67], "As35": [0.0, -2.74, -2.74], "As36": [2.66, 0.1, -2.9], "As50": [2.75, 2.93, -0.02], "As68": [2.82, -0.09, 2.89], "As52": [2.77, -2.96, -0.05], "As72": [-3.07, 0.06, 2.81], "As33": [-0.02, 3.0, -3.02], "As54": [-3.14, 2.9, -0.05], "As67": [-0.09, -3.08, 2.98], "As40": [-3.18, 0.09, -2.86], "As56": [-3.18, -2.88, -0.03], "Ga74": [1.34, 1.43, 4.16]}}, "change of HSE06's formation energy in a cell of twice the area, eV": 0.13, "higher_forms_without_the_electronic_search": {"r²SCAN": [{"eV_higher": 0.17, "net_spin_moment_mu_B": 1, "new_bonds_angstrom": {"In43–In57": 3.01}}]}}, {"charge": "−1", "formation_energy_eV": {"HSE06": 3.53, "HISS": 4.22, "r²SCAN": 3.22}, "in_HSE06": {"net_spin_moment_mu_B": 0, "atoms": [{"atom": "Ga42", "bonds_angstrom": {"As50": 2.505, "As33": 2.523, "As36": 2.618, "In57": 2.854}, "bond_angles_degrees": [96.5, 101.8, 103.7, 107.9, 109.6, 135.5], "iao_charge": -0.05, "iao_charge_in_the_clean_stack": 0.1}, {"atom": "Ga60", "bonds_angstrom": {"As52": 2.411, "As67": 2.423, "As68": 2.43}, "bond_angles_degrees": [117.1, 118.8, 119.4], "iao_charge": 0.22, "iao_charge_in_the_clean_stack": 0.11}, {"atom": "In57", "bonds_angstrom": {"As54": 2.74, "As65": 2.819, "Ga42": 2.854, "In43": 2.954, "As72": 2.954}, "iao_charge": 0.09, "iao_charge_in_the_clean_stack": 0.24}, {"atom": "In43", "bonds_angstrom": {"As56": 2.633, "As40": 2.721, "As35": 2.736, "In57": 2.954}, "bond_angles_degrees": [95.8, 100.7, 102.0, 103.5, 112.7, 135.6], "iao_charge": 0.1, "iao_charge_in_the_clean_stack": 0.25}], "distances_across_the_defect_angstrom": {"Ga42–In57": 2.85, "In57–In43": 2.95, "Ga42–In43": 3.87, "Ga60–In57": 4.21, "Ga60–In43": 4.33, "Ga42–Ga60": 4.62}, "new_bonds_angstrom": {"Ga42–In57": 2.85, "In43–In57": 2.95}, "largest_move_of_a_host_atom_angstrom": {"within 5 Å": 1.05, "beyond": 0.23}, "localised_orbitals": [{"eV": 0.43, "spin": "both", "filling": 1.0, "share_on_the_near_atoms": 0.62, "largest_shares": {"Ga42": 0.15, "In43": 0.13, "In57": 0.08, "As50": 0.05}}], "included_correction_for_periodic_images_eV": 0.01, "near_atoms_angstrom": {"In57": [-1.08, 1.12, 0.63], "In43": [-1.55, -1.23, -1.09], "Ga42": [1.06, 1.61, -1.19], "Ga60": [1.63, -1.89, 1.77], "As36": [2.54, 0.14, -2.78], "As65": [-0.07, 2.78, 2.67], "As35": [-0.03, -2.79, -2.75], "As72": [-2.95, 0.14, 2.69], "As68": [2.82, -0.09, 2.89], "As52": [2.77, -2.99, -0.06], "As50": [2.79, 2.98, 0.0], "As54": [-3.09, 2.85, -0.06], "As33": [-0.01, 3.0, -3.01], "As40": [-3.19, 0.04, -2.86], "As67": [-0.09, -3.09, 2.98], "As56": [-3.24, -2.95, -0.02], "Ga74": [1.35, 1.44, 4.16]}}, "change of HSE06's formation energy in a cell of twice the area, eV": 0.28, "higher_forms_without_the_electronic_search": {"HSE06": [{"eV_higher": 0.17, "net_spin_moment_mu_B": 0, "new_bonds_angstrom": {"Ga42–In43": 2.84, "In43–In57": 2.94}, "broken_bonds_angstrom": {"In43–As56": 3.06}}], "r²SCAN": [{"eV_higher": 0.13, "net_spin_moment_mu_B": 0, "new_bonds_angstrom": {"Ga42–In57": 2.92, "In43–In57": 3.21}}, {"eV_higher": 0.17, "net_spin_moment_mu_B": 0, "new_bonds_angstrom": {"Ga42–In43": 2.86, "In43–In57": 2.94}, "broken_bonds_angstrom": {"In43–As56": 3.03}}, {"eV_higher": 0.4, "net_spin_moment_mu_B": 0, "new_bonds_angstrom": {"In43–In57": 3.0}}]}}, {"charge": "−2", "formation_energy_eV": {"HSE06": 4.67, "HISS": 5.63, "r²SCAN": 4.06}, "in_HSE06": {"net_spin_moment_mu_B": 1, "atoms": [{"atom": "Ga42", "bonds_angstrom": {"As33": 2.505, "As50": 2.516, "As36": 2.586, "In57": 2.771}, "bond_angles_degrees": [99.8, 102.6, 103.0, 109.4, 113.0, 127.9], "iao_charge": -0.05, "iao_charge_in_the_clean_stack": 0.1}, {"atom": "Ga60", "bonds_angstrom": {"As67": 2.481, "As68": 2.513, "As52": 2.544, "In57": 2.975}, "bond_angles_degrees": [98.3, 103.5, 106.1, 110.6, 110.7, 126.6], "iao_charge": 0.0, "iao_charge_in_the_clean_stack": 0.11}, {"atom": "In57", "bonds_angstrom": {"Ga42": 2.771, "As65": 2.844, "Ga60": 2.975, "In43": 2.984}, "bond_angles_degrees": [81.8, 86.5, 93.0, 98.7, 101.8, 173.4], "iao_charge": 0.05, "iao_charge_in_the_clean_stack": 0.24}, {"atom": "In43", "bonds_angstrom": {"As56": 2.628, "As40": 2.692, "As35": 2.694, "In57": 2.984}, "bond_angles_degrees": [103.2, 103.5, 106.8, 106.8, 108.9, 125.5], "iao_charge": 0.16, "iao_charge_in_the_clean_stack": 0.25}, {"atom": "As54", "bonds_angstrom": {"Ga46": 2.453, "Ga62": 2.499, "In41": 2.61}, "bond_angles_degrees": [101.9, 104.6, 104.7], "iao_charge": -0.19, "iao_charge_in_the_clean_stack": -0.17}, {"atom": "As72", "bonds_angstrom": {"Ga64": 2.493, "Ga78": 2.517, "In75": 2.62}, "bond_angles_degrees": [102.7, 103.2, 104.9], "iao_charge": -0.19, "iao_charge_in_the_clean_stack": -0.17}], "distances_across_the_defect_angstrom": {"Ga42–In57": 2.77, "Ga60–In57": 2.97, "In57–In43": 2.98, "Ga60–In43": 3.9, "Ga42–In43": 3.95, "Ga42–Ga60": 4.17}, "new_bonds_angstrom": {"Ga42–In57": 2.77, "In43–In57": 2.98, "In57–Ga60": 2.97}, "broken_bonds_angstrom": {"As54–In57": 3.15, "In57–As72": 3.08}, "largest_move_of_a_host_atom_angstrom": {"within 5 Å": 1.43, "beyond": 0.27}, "hirshfeld_spins": {"In43": 0.17, "Ga60": 0.15, "In57": 0.12, "As68": 0.05}, "hyperfine_couplings_MHz": [{"atom": "In43", "isotope": "In-115", "isotropic": 1902.1, "principal_values": [1845.5, 1853.6, 2007.2]}, {"atom": "Ga60", "isotope": "Ga-69", "isotropic": 700.0, "principal_values": [662.2, 665.7, 772.1]}, {"atom": "In57", "isotope": "In-115", "isotropic": -267.9, "principal_values": [-318.0, -308.9, -176.8]}, {"atom": "As40", "isotope": "As-75", "isotropic": 133.9, "principal_values": [116.8, 120.2, 164.7]}], "localised_orbitals": [{"eV": 0.4, "spin": "up", "filling": 1.0, "share_on_the_near_atoms": 0.61, "largest_shares": {"Ga42": 0.14, "In57": 0.08, "Ga60": 0.06, "As72": 0.06}}, {"eV": 0.49, "spin": "down", "filling": 1.0, "share_on_the_near_atoms": 0.61, "largest_shares": {"Ga42": 0.15, "In57": 0.09, "As72": 0.06, "Ga60": 0.06}}, {"eV": 0.62, "spin": "up", "filling": 1.0, "share_on_the_near_atoms": 0.63, "largest_shares": {"In43": 0.15, "Ga60": 0.1, "In57": 0.09, "As40": 0.05}}, {"eV": 1.13, "spin": "down", "filling": 0.0, "share_on_the_near_atoms": 0.56, "largest_shares": {"In43": 0.13, "Ga60": 0.11, "In57": 0.09, "As68": 0.04}}], "included_correction_for_periodic_images_eV": 0.12, "near_atoms_angstrom": {"In57": [-0.64, 0.75, 0.71], "Ga42": [1.1, 1.59, -1.28], "In43": [-1.58, -1.31, -1.23], "Ga60": [1.15, -1.47, 1.55], "As36": [2.58, 0.13, -2.81], "As65": [-0.04, 2.74, 2.66], "As52": [2.63, -2.88, 0.04], "As72": [-2.91, 0.14, 2.69], "As35": [0.0, -2.82, -2.8], "As68": [2.8, -0.12, 2.89], "As54": [-3.0, 2.73, 0.07], "As50": [2.79, 2.96, -0.02], "As33": [-0.01, 3.03, -3.0], "As67": [-0.06, -3.07, 3.01], "As40": [-3.21, 0.08, -2.86], "As56": [-3.22, -2.95, 0.01], "Ga74": [1.41, 1.44, 4.16], "In75": [-1.65, -1.46, 4.33], "In41": [-1.66, 4.37, -1.46], "Ga64": [-4.48, -1.39, 1.5], "Ga46": [-4.55, 1.59, -1.46], "Ga78": [-4.37, 1.48, 4.24], "Ga62": [-4.45, 4.31, 1.37]}}, "change of HSE06's formation energy in a cell of twice the area, eV": 0.11, "higher_forms_without_the_electronic_search": {"r²SCAN": [{"eV_higher": 0.11, "net_spin_moment_mu_B": 1, "new_bonds_angstrom": {"Ga42–In43": 2.76, "In43–In57": 2.98, "In43–Ga60": 2.78}, "broken_bonds_angstrom": {"As40–In43": 3.32, "In43–As56": 3.25}}]}}, {"charge": "−3", "formation_energy_eV": {"HSE06": 5.53, "HISS": 6.68, "r²SCAN": 4.68}, "in_HSE06": {"net_spin_moment_mu_B": 0, "atoms": [{"atom": "Ga42", "bonds_angstrom": {"As33": 2.511, "As50": 2.515, "As36": 2.565, "In57": 2.698}, "bond_angles_degrees": [101.4, 102.5, 104.6, 109.4, 116.8, 121.4], "iao_charge": -0.04, "iao_charge_in_the_clean_stack": 0.1}, {"atom": "Ga60", "bonds_angstrom": {"As68": 2.489, "As67": 2.491, "As52": 2.552, "In57": 2.682}, "bond_angles_degrees": [103.0, 104.3, 105.5, 111.9, 112.8, 119.5], "iao_charge": -0.04, "iao_charge_in_the_clean_stack": 0.11}, {"atom": "In57", "bonds_angstrom": {"Ga60": 2.682, "Ga42": 2.698, "In43": 2.828, "As65": 2.971}, "bond_angles_degrees": [90.5, 95.9, 97.2, 102.8, 102.9, 157.6], "iao_charge": 0.0, "iao_charge_in_the_clean_stack": 0.24}, {"atom": "In43", "bonds_angstrom": {"As56": 2.645, "As40": 2.673, "As35": 2.739, "In57": 2.828}, "bond_angles_degrees": [102.6, 103.7, 107.0, 110.5, 114.3, 117.2], "iao_charge": 0.11, "iao_charge_in_the_clean_stack": 0.25}, {"atom": "As54", "bonds_angstrom": {"Ga46": 2.448, "Ga62": 2.464, "In41": 2.606}, "bond_angles_degrees": [100.7, 103.2, 104.9], "iao_charge": -0.22, "iao_charge_in_the_clean_stack": -0.17}, {"atom": "As72", "bonds_angstrom": {"Ga64": 2.499, "Ga78": 2.512, "In75": 2.623}, "bond_angles_degrees": [102.1, 102.5, 104.3], "iao_charge": -0.19, "iao_charge_in_the_clean_stack": -0.17}], "distances_across_the_defect_angstrom": {"Ga60–In57": 2.68, "Ga42–In57": 2.7, "In57–In43": 2.83, "Ga42–In43": 3.92, "Ga60–In43": 4.09, "Ga42–Ga60": 4.21}, "new_bonds_angstrom": {"Ga42–In57": 2.7, "In43–In57": 2.83, "In57–Ga60": 2.68}, "broken_bonds_angstrom": {"As54–In57": 3.56, "In57–As72": 3.25}, "largest_move_of_a_host_atom_angstrom": {"within 5 Å": 1.81, "beyond": 0.32}, "localised_orbitals": [{"eV": 0.52, "spin": "both", "filling": 1.0, "share_on_the_near_atoms": 0.6, "largest_shares": {"Ga42": 0.12, "In57": 0.1, "Ga60": 0.07, "As72": 0.06}}, {"eV": 0.72, "spin": "both", "filling": 1.0, "share_on_the_near_atoms": 0.63, "largest_shares": {"In43": 0.16, "In57": 0.12, "Ga60": 0.06, "As40": 0.04}}], "included_correction_for_periodic_images_eV": 0.28, "near_atoms_angstrom": {"In57": [-0.36, 0.47, 0.65], "Ga42": [1.15, 1.56, -1.3], "In43": [-1.64, -1.2, -1.24], "Ga60": [1.24, -1.44, 1.65], "As65": [-0.07, 2.67, 2.62], "As36": [2.6, 0.1, -2.84], "As52": [2.63, -2.87, 0.07], "As72": [-2.88, 0.14, 2.66], "As35": [-0.05, -2.8, -2.78], "As50": [2.8, 2.95, -0.01], "As54": [-3.06, 2.73, 0.11], "As68": [2.89, -0.13, 2.99], "As33": [-0.03, 3.01, -2.97], "As67": [-0.03, -3.08, 3.03], "As56": [-3.21, -2.94, -0.02], "As40": [-3.3, 0.09, -2.9], "Ga74": [1.41, 1.44, 4.15], "In75": [-1.63, -1.47, 4.31], "In41": [-1.7, 4.35, -1.41], "Ga64": [-4.47, -1.4, 1.5], "Ga46": [-4.58, 1.63, -1.46], "Ga78": [-4.34, 1.47, 4.22], "Ga62": [-4.47, 4.33, 1.34]}}, "change of HSE06's formation energy in a cell of twice the area, eV": 0.29, "higher_forms_without_the_electronic_search": {"r²SCAN": [{"eV_higher": 0.7, "net_spin_moment_mu_B": 0, "new_bonds_angstrom": {"Ga42–In43": 2.57, "Ga42–In57": 2.55, "Ga42–Ga60": 2.41}, "broken_bonds_angstrom": {"As33–Ga42": 4.19, "As36–Ga42": 3.9, "Ga42–As50": 3.93}}]}}], "charges_tried_and_not_held": {"r²SCAN": {"+2": "the charge or a change of bonds went elsewhere in the stack", "−4": "the charge or a change of bonds went elsewhere in the stack"}}, "agreement_of_the_functionals": {"formation_energies_of_one_sign": "7 of 7"}, "run_times": ["r²SCAN relaxation in our DFT code, 48 runs (246 to 247 atoms): 160 to 3,512 s each on 16 vCPUs (AMD EPYC, AMD EPYC 9755, Intel Xeon, Intel Xeon Platinum 8375C).", "search of the defect's forms with the learned potential PET-MAD, 2 runs (246 atoms): 241 to 376 s each on 16 vCPUs (AMD EPYC, Intel Xeon).", "r²SCAN single point with a search for lower states in our DFT code, 7 runs (246 to 247 atoms): 108 to 253 s each on 32 vCPUs (AMD EPYC, Intel Xeon).", "r²SCAN rough single points on the proposed forms in our DFT code, 6 runs (246 atoms): 164 to 635 s each on 16 vCPUs (AMD EPYC, Intel Xeon, Intel Xeon 6975P-C).", "relaxations with a learned potential, and not DFT, 12 runs (246 atoms): 4 to 15 s each on one shared H100.", "HSE06 relaxation in our DFT code, 9 runs (246 to 247 atoms): 280 to 1,626 s each on 32 vCPUs (AMD EPYC, Intel Xeon).", "HSE06 single point with a search for lower states in our DFT code (247 atoms): 54 s on one H200.", "HSE06 single point with a search for lower states in our DFT code, 16 runs (246 atoms): 52 to 283 s each on one H100.", "HISS single point with a search for lower states in our DFT code, 7 runs (246 atoms): 69 to 86 s each on one H100.", "HISS single point with a search for lower states in our DFT code (247 atoms): 81 s on one H200.", "TASK single point with a search for lower states in our DFT code, 7 runs (246 atoms): 15 to 27 s each on one H100.", "TASK single point with a search for lower states in our DFT code (247 atoms): 102 s on 32 vCPUs (AMD EPYC).", "r²SCAN relaxation in our DFT code (247 atoms): 15 s on one H100.", "HSE06 relaxation in our DFT code (494 atoms): 60 s on one H200.", "HSE06 relaxation in our DFT code, 7 runs (493 atoms): 63 to 130 s each on one H100."]}